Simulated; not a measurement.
{"formula": "NiRhCu2", "space_group": "C2/m", "property": "magnetocrystalline anisotropy and orbital moments", "method": {"name": "r²SCAN with spin–orbit coupling, in the projected form, by second variation, summed by tetrahedra, without the spins' canting", "program": "dft", "known_error": "On 20 ferromagnetic metals in our tests, given their measured structures and orders, it had the measured easy direction for 16 and the anisotropy constant within a factor of two for 10, but another order can reverse its sign. r²SCAN has no unique form for spins that can tilt. On 60 random magnets with small cells, in the DFT code but with smearing, older PAW data and coarser k-meshes, the spin–orbit part in its multicollinear form, which we trust less, differed from the projected form's by a median of 21%, and had the other sign for 6."}, "notes": ["The anisotropy is for 0 K, and includes the dipolar energy. We haven't tested the orbital moments against measurements."], "caution": "The crystal's structure or ground state is in some doubt; see the notes after the results.", "structure": {"cell": {"a": 8.53, "b": 2.57, "c": 4.415, "beta": 100.8}, "sites": [["Ni", "2a", 0, 0, 0], ["Rh", "2d", 0, 0.5, 0.5], ["Cu", "4i", 0.253, 0, 0.7577]], "relaxed_in": "r²SCAN", "starting_structure": "a calculated one from the Alexandria database"}, "values": {"anisotropy_constant_MJ_per_m3": 0.62, "anisotropy_energy_meV_per_magnetic_atom": 0.092, "easy_axis": "[−0.69 0 1]", "hard_axis": "b", "direction_is_clear_of_the_k_point_error": true, "spin_magnetisation_T": 0.19, "orbital_moments_μB": {"spins along [−0.69 0 1]": {"Ni": 0.038, "Rh": 0.04}, "spins along [0.43 0 1]": {"Ni": 0.039, "Rh": 0.041}}}, "ground_state": {"method": "r²SCAN", "program": "dft", "energy_above_hull_meV_per_atom": 52, "magnetic_order": "ferromagnetic", "kind_of_order_is_decided_in_this_method": false}, "notes_on_the_results": {"notes": ["Spin–orbit coupling is added to the collinear state by second variation. In r²SCAN the spin moments within atomic spheres are Ni 0.41, Rh 0.38 μB. The magnetic atoms are taken to be those of Ni and Rh.", "The easiest direction is [−0.69 0 1]. Spins along [0.43 0 1] cost 0.092 meV per magnetic atom more, and along b, the hardest, 0.167. The barrier between the first two is K = 0.62 MJ/m³, to within about 0.05 from the k-points and how they are summed.", "In meV per magnetic atom, the energy along [0.43 0 1] less that along [−0.69 0 1] is made of +0.092 from spin–orbit coupling in second variation with smearing, +0.000 from removing the smearing and +0.000 from the dipolar fields between the atoms (without a sample's shape). Half the change in each element's spin–orbit energy is Ni +0.002, Rh +0.103, Cu −0.021. That splits what two elements cause together equally between them, and would add up to the first part if second order were exact.", "Orbital moments are means over a site's atoms, projected on orthogonalised (Löwdin) atomic orbitals, in second variation, and positive where parallel to the atom's spin.", "The anisotropy field 2|K|/M would be 8.1 T and the hardness 4.58, but no field, magnetic hardness or energy product is given as a value where μ₀M is under 0.2 T.", "The dipolar part is summed over the spin density of the run without spin–orbit coupling. It leaves out each atom's field on itself, taking an atom to be all the points that lie nearest to it.", "In its projected form, r²SCAN sees the spin density only along the direction that is being tested, so a tilt of the spins away from that direction has no exchange field. Symmetry lets the spins cant when they lie along some of these directions. The projected form leaves out the energy of that canting, which can exceed the whole anisotropy, and reverse its sign.", "The finest k-mesh has 26,244 points. The directions' energies are summed on it by tetrahedra, which have no smearing but converge more slowly with the k-mesh. The density, the spin and orbital moments and the elements' shares have a Gaussian smearing of 0.1 eV. The PAW data and the cutoff, of 528 eV, are the defaults of the DFT code.", "The remaining notes are on the crystal's structure and ground state.", "The magnetic order is undecided, since the lowest states are too close to rank with confidence. DFT often gives a metal weak moments that the real one lacks, so this one's may not be real.", "The ground state leaves out spin–orbit coupling, which is strong on Rh, and can change or remove the moments, and with them the order and any gap."]}, "run_times": {"this_property": ["r²SCAN single point (4 atoms, 972 k-points, spin-polarised): 58 s on 4 vCPUs (Intel Xeon).", "NumPy and SciPy, dipolar sum over the spin density: 2 s on 4 vCPUs (Intel Xeon).", "r²SCAN single point with force-theorem magnetic anisotropy, continued from the converged state, 2 runs (4 atoms, 972 k-points, spin-polarised): 6.8 min (7,776-point k-mesh for the non-self-consistent bands) and 18 min (26,244-point k-mesh for the non-self-consistent bands) on 4 vCPUs (Intel Xeon).", "Together these used 1.7 vCPU-hours."]}}